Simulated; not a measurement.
{"formula": "Lu3Al5O12", "space_group": "Ia-3d", "property": "point defect", "of": {"defect": "N on O's site"}, "method": {"name": "r²SCAN supercell at one k-point, searched from several starting structures in PBEsol, corrected for its size, and set against HSE06's band edges", "program": "VASP 6.6.1, with our DFT code for the band edges and the permittivity, and pydefect 0.10.1 for the correction", "known_error": "Twenty-four acceptors' levels were 0.26 eV from measured ones on average, and mostly too deep; formation energies were 0.5 eV off for Schottky and Frenkel pairs, nearly all in halides, and a like calculation of neutral oxygen vacancies was 0.8 eV off."}, "notes": ["Only the nearest neighbours are listed, so longer bonds may be left out.", "The remaining notes are on the crystal's structure and ground state.", "The gap in r²SCAN is typically 20 to 30% too narrow, by our tests."], "caution": "Some of these results are doubtful; see the notes after them.", "structure": {"cell": {"a": 11.898}, "sites": [["Lu", "24c", 0.125, 0, 0.25], ["Al", "16a", 0, 0, 0], ["Al", "24d", 0.375, 0, 0.25], ["O", "96h", 0.0298, 0.0522, 0.6495]], "relaxed_in": "r²SCAN", "starting_structure": "a calculated one from the Materials Project"}, "values": {"stable_charges": null, "transition_levels": null, "formation_energy_with_fermi_level_at_valence_band_top_eV": null, "formation_energy_with_fermi_level_in_mid_gap_eV": null}, "ground_state": {"method": "r²SCAN", "program": "our DFT code", "energy_above_hull_meV_per_atom": 0, "magnetic_order": "none"}, "notes_on_the_results": {"notes": ["Charges from +3 to −1 were calculated, in a supercell of 80 atoms whose images lie 10.3 Å apart. There, at one mean-value k-point, away from Γ, VASP relaxed 16 defect structures with PBEsol, and then, with r²SCAN, the best at each charge that the defect held. A relaxation stops, often at its first step in the second functional, once it is predicted to gain under 4 meV more in the first or 8 meV in the second, and that gain is counted. One that runs out of steps may have up to 50 meV left. The size correction (after Kumagai and Oba) uses a static permittivity of 11.7.", "The band edges are HSE06's, by our DFT code, 6.6 eV apart. Aligned by the mean electrostatic potential, HSE06's valence-band top lies 1.00 eV below r²SCAN's, and its conduction-band bottom 0.35 eV above r²SCAN's, whose gap is 5.29 eV with the supercell's settings. Unless it is said below, a deep level stays put while those edges move, so its depth changes by that edge's shift.", "The defect's levels aren't settled, since r²SCAN puts Lu's 4f levels so high that they make much of the valence-band top, and would take a hole that belongs elsewhere.", "What follows is what came out all the same, and none of it is settled. As the Fermi level rises through the gap, the defect's charge goes from +3 to +2, then 0, then −1. (+3/+2) lies 0.35 eV above the valence-band top and 6.28 eV below the conduction-band bottom. (+2/0) lies 1.55 eV above the valence-band top and 5.09 eV below the conduction-band bottom. It takes more than one electron at once (negative U), and there the charge +1 lies 0.11 eV higher. (0/−1) lies 2.79 eV above the valence-band top and 3.85 eV below the conduction-band bottom.", "At a charge of −1, it has 2 Al at 1.78 to 1.89 Å and 2 Lu at 2.22 Å, where O had 2 Al at 1.76 to 1.92 Å and 2 Lu at 2.28 to 2.40 Å. At a charge of 0, with one unpaired electron and 70% of the atoms' spin on one N, it has 2 Al at 1.83 to 1.95 Å and 2 Lu at 2.37 to 2.40 Å, where O had 2 Al at 1.76 to 1.92 Å and 2 Lu at 2.28 to 2.40 Å. At a charge of +2, with one unpaired electron and 66% of the atoms' spin on one N, it has 1 O at 1.42 Å and 2 Al at 1.90 to 2.11 Å, where O had 2 Al at 1.76 to 1.92 Å and 2 Lu at 2.28 to 2.40 Å (of which 2 Lu are now 2.62 to 3.01 Å away), and lies 0.7 Å off the site, and one O atom has moved 0.9 Å towards the defect's site. At a charge of +3, it has 2 O at 1.41 to 1.54 Å and 1 Al at 1.84 Å, where O had 2 Al at 1.76 to 1.92 Å and 2 Lu at 2.28 to 2.40 Å (of which 2 Lu are now 2.49 to 3.77 Å away and 1 Al is now 2.81 Å away), and lies 1.5 Å off the site.", "Formation energy, not settled: 1.95 eV with the Fermi level in mid-gap (−0.97 eV at the valence-band top and −1.37 eV at the conduction-band bottom), under the conditions of growth that favour the defect most, with chemical potentials, counted from the elements at 0 K, of −1.03 eV for N and −4.13 eV for O, in equilibrium with N₂ gas at 1000 K and 1 bar, solid AlN from the Materials Project and solid Lu₂O₃ from the Materials Project. Where the energy is below zero, the defect would form until it had moved the Fermi level.", "At a charge of 0 the defect can capture an electron from the conduction-band bottom, which frees 3.85 eV. Its luminescence isn't settled, since its levels aren't, so these numbers are only for information. The atoms then move, by 2.6 amu^½ Å in mass-weighted distance, and give 1.31 eV to phonons, so the emission peaks at 2.53 eV. Of that relaxation, 0.43 eV is the correction for the cell's size, mostly for the ions' polarisation beyond it. The motion and its forces are only those within the cell. By the forces that set off that motion, the phonons' mean energy is 66 meV, and so the Huang–Rhys factor is 20. That makes the band 0.69 eV wide at half its height in the cold, and 0.75 eV at 300 K. The two states' parabolas cross 1.2 eV up, which is the classical barrier to capture without light. Any error in HSE06's gap passes into these energies."]}, "run_times": {"this_property": ["Our DFT code, r²SCAN single point (80 atoms, 3×3×3 k-mesh): 28 s on 4 vCPUs (Intel Xeon 6975P-C).", "Our DFT code, HSE06 single point (80 atoms, 2×2×2 k-mesh): 4.0 min on 16 vCPUs (Intel Xeon).", "Our DFT code, r²SCAN single point with band energies (80 atoms, 3×3×3 k-mesh, bands at 4 k-points): 29 s on 4 vCPUs (AMD EPYC).", "Our DFT code, r²SCAN DFPT Γ-point phonons, permittivity and Born charges with their ground state (80 atoms, 3×3×3 k-mesh, further k-points of its own for the field's response): 3.8 min on 16 vCPUs (AMD EPYC).", "pydefect, finite-size charge corrections, 19 runs: 2 to 4 s each on 4 vCPUs, summing to 54 s.", "Its runs, timed or not, include those on the perfect crystal, and any on an element, but not those behind its hull of competing phases."]}}